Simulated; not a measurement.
{"formula": "MgPd2PtO6", "space_group": "Cmmm", "property": "surface energy and work function", "of": {"face": "(1 1 0)", "terminations": ["half a plane of O, with O at 0.08 Å and MgPd at 0.94 Å beneath it as cut", "half a plane of O, with O at 1.46 Å and PdPt at 1.94 Å beneath it as cut"]}, "method": {"name": "r²SCAN on a slab", "program": "dft", "known_error": "In our r²SCAN tests, work functions were 0.2 eV too low on average and up to 0.7 (37 faces of 16 crystals), and five elements' mean surface energies within 21% of measurement; compounds' are untested."}, "notes": ["The surface stress is rough: in our test on one face of a metal, it went from 0.8 to 1.9 N/m with the mesh and the thickness.", "The cut leaves half of one plane on each side, and a face that ends in a whole plane can have very different values.", "The cut breaks 10.4 Pd–O (2.02 to 2.04 Å), 7.8 Mg–O (2.41 Å) and 2.6 Pt–O (1.94 Å) bonds per nm², for the two new faces together.", "The slab's two sides differ, so its energy and stress are their means, and any pair of numbers is in the order of the terminations.", "The slab is bare and stoichiometric. A learned potential (PET-OMat) chose its cut and starting positions, from which r²SCAN relaxed it, with its middle held. A reconstruction may have been missed, and no other thickness was tried.", "The values leave out spin–orbit coupling."], "caution": "The crystal's structure or ground state is in some doubt; see the notes after the results.", "structure": {"cell": {"a": 7.094, "b": 9.887, "c": 3.153}, "sites": [["Mg", "2a", 0, 0, 0], ["Pd", "4f", 0.25, 0.25, 0.5], ["Pt", "2b", 0.5, 0, 0], ["O", "4j", 0, 0.149, 0.5], ["O", "8p", 0.2101, 0.3737, 0]], "relaxed_in": "r²SCAN", "starting_structure": "a calculated one from the Open Quantum Materials Database", "slab": {"atoms": 60, "thickness_A": 17.3, "surface_cell": {"a": 6.08, "b": 6.31, "gamma": 90.0}}}, "values": {"mean_surface_energy_J_per_m2": 1.99, "work_function_eV": [6.91, 6.4], "mean_tensile_surface_stress_averaged_over_directions_N_per_m": 1.6, "outer_atoms_move_out_from_slab_middle_A": [{"O": 0.04}, {"O": -0.17}]}, "ground_state": {"method": "r²SCAN", "program": "dft", "energy_above_hull_meV_per_atom": 39, "magnetic_order": "none"}, "notes_on_the_results": {"notes": ["Another cut of this face gives 1.92 J/m², as the mean of its two sides.", "The remaining notes are on the crystal's structure and ground state.", "In r²SCAN, a gap as narrow as this crystal's is often half the real one, or less.", "Spin–orbit coupling takes the ground state's density of states at the Fermi level from 0.00 to 0.06 per eV per atom."]}, "run_times": {"this_property": ["The learned potential PET-OMat, first guess at the structure, which DFT may not use (10 atoms): 11 s on 4 vCPUs (Intel Xeon).", "The learned potential PET-OMat, screening and relaxations of candidate slabs, 3 runs (at most 112 atoms): from 49 s (1 face) to 9.3 min (13 faces) on 16 vCPUs, summing to 12 min.", "r²SCAN relaxation in a fixed cell, 4 runs (cell with vacuum): from 23 s (40 atoms, 36 k-points, 7 steps) to 3.8 min (60 atoms, 36 k-points, 7 steps) on 16 vCPUs, summing to 6.7 min.", "r²SCAN single point, 8 runs: from 8 s (10 atoms, 1,600 k-points) to 76 s (40 atoms, 81 k-points, cell with vacuum) on 16 vCPUs, summing to 5.1 min.", "r²SCAN single point with band energies (40 atoms, 64 k-points, bands at 13 k-points, cell with vacuum): 71 s on 16 vCPUs (Intel Xeon).", "Together these used 6.6 vCPU-hours.", "These runs were for 4 cuts of its faces together."]}}